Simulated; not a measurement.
{"step": "CH3CH2CH2* → CH3CHCH2* + H*", "face": "Ir(100)", "about": "Part of a network of reactions for the thermal atomic layer deposition of Ir on itself. The slab was cut from the crystal at rev-vdW-DF2's lattice (a = 3.859 Å), and is 7.7 Å thick, with its lowest 60% of atoms held. In rev-vdW-DF2 its surface energy is 22% above that of the lowest face that was tried, (111). In rev-vdW-DF2's tests of this slab with Cl, CO and an adatom, a finer k-mesh than the energies' moved an energy of adsorption by up to 0.009 eV (0.5%), a wider cell (where the site was the same) by 0.02 eV (0.9%), and more held layers by 0.06 eV (3.3%), where the percentages are of those energies' mean size. This face is as it was cut. A real clean Ir(100) takes on a denser, nearly hexagonal top layer, which many adsorbates undo, and which wasn't calculated.", "method": "Plane-wave PAW DFT in our DFT code. rev-vdW-DF2 made the structures and vibrations, from starts that learned potentials proposed, and r²SCAN+rVV10, optB88-vdW and RPBE are single points on those structures. optB88-vdW is close kin to rev-vdW-DF2, so their agreement shows little, and RPBE has no dispersion, so it binds large fragments too weakly. A star marks what is adsorbed. Each fragment is alone in its cell on a clean face, where a film that grows is crowded and rough. Energies are electronic, with no zero-point energy unless they say so. The slab is Ir80, with its lowest 48 atoms held, in a cell of 1.19 nm² by 25 Å, with a dipole correction. Its k-mesh is 2×2 shifted for structures and 3×3 shifted for energies, which are extrapolated from a Gaussian smearing of 0.2 eV. Each energy had a search for lower electronic states. rev-vdW-DF2's also tested for a magnet, and the other methods have spin only where it found one. Wavenumbers are with the slab held still, so by the reduced mass the stretch of a bond to one of its atoms is too low, by up to about half where that atom is much the lighter. Reactants and products are each at their lowest found, and apart, from runs that aren't among those timed here. Atoms count as bonded within 1.22 times the sum of their covalent radii plus 0.1 Å, and hollows of different stacking aren't told apart.", "search": "The learned potential PET-MAD began 18 scans and 40 guesses with the bonds half made, and refined the lowest, which it also tried at 24 other places. Another learned potential climbed from 32 copies of the lowest tops. DFT tried 3 of the lowest paths, and a lower one may exist. Moves between sites and conformers are taken to be faster than the step. One calculator jumped between all these structures, which is the likely cause of any warning on its trajectory's energy.", "known_errors": ["Against 15 barriers of small molecules on Ru, Rh, Ir and NiAl, derived from measurements (three are those of functionals that match molecular beams, one of them RPBE), the mean absolute error was 0.41 eV (46% of the mean size) in rev-vdW-DF2, 0.50 (55%) in r²SCAN+rVV10, 0.35 (39%) in optB88-vdW and 0.16 (18%) in RPBE. On average rev-vdW-DF2 put the 7 from the gas 0.56 eV (77%) too low, the 5 splittings on the surface 0.29 eV (31%) too low and the 3 recombinations 0.28 eV (22%) too high. In rev-vdW-DF2, 29 differences between them of over 0.2 eV (0.87 on average) were 58% off, and 86% had the right sign. So rev-vdW-DF2 missed our pass mark (0.2 eV and 25%, with differences under 50% off and 85% right in sign). RPBE met it. Trends between faces are barely tested. No measured case had a halogen, a precursor or a large ligand, or was on Mo or a silicide.", "A random 162 steps were searched again on PET-MAD alone, about three times as hard and from another seed. In rev-vdW-DF2 its top was over 0.1 eV lower (about 14% of a typical barrier) in 24, and that much higher in 11. Only 10 of the lower ones were converged saddles that lead to the products, and those were at most 0.5 eV lower.", "As a test of the program alone, VASP made r²SCAN+rVV10 single points on the same structures for 1099 steps of smaller fragments without spin. Its barriers differed from our DFT code's by a mean 0.004 eV (0.6% of their mean size), and by at most 0.03."], "outcome": "The top is a saddle that was converged on DFT's forces, with a negative curvature along its mode. DFT relaxations from its two sides gave the structures before and after it. Those could stop at 0.05 eV/Å, so either may be a shelf and no true minimum.", "top_above_the_reactants_eV": {"rev-vdW-DF2": 0.21, "r²SCAN+rVV10": 0.17, "optB88-vdW": 0.28, "RPBE": 0.37, "range": "0.20 eV, 78% of their mean size (0.11 eV without RPBE)"}, "reaction_energy_eV": {"rev-vdW-DF2": -0.66, "r²SCAN+rVV10": -0.77, "optB88-vdW": -0.59, "RPBE": -0.39, "range": "0.38 eV, 63% of their mean size (0.18 eV without RPBE)", "signs": "agree"}, "rates": {"about": "By transition-state theory, at kT/h over the highest in free energy of the top and the two sides, with no tunnelling, diffusion or count of equivalent paths. Where two fragments meet, a constant is per site, and is to be multiplied by both coverages. The adsorbate's atoms vibrate harmonically on a rigid slab, with imaginary modes and those under 50 cm⁻¹ raised to that, which understates the entropy of what is loosely bound.", "°C": [200, 300, 400], "forward": {"rev-vdW-DF2_zero_point_change_to_the_top_eV": -0.11, "rev-vdW-DF2_prefactor_over_the_top_at_300_°C_per_s": "2.1e+12", "log10_rate_constant_per_s": {"rev-vdW-DF2": [11.2, 11.5, 11.6], "r²SCAN+rVV10": [11.6, 11.8, 11.9], "optB88-vdW": [10.5, 10.8, 11.1], "RPBE": [9.5, 10.1, 10.4], "range": [2.1, 1.7, 1.5], "range_without_RPBE": [1.1, 1.0, 0.8]}}, "backward": {"rev-vdW-DF2_zero_point_change_to_the_top_eV": 0.01, "rev-vdW-DF2_prefactor_over_the_top_at_300_°C_per_s": "8.8e+12", "log10_rate_constant_per_s": {"rev-vdW-DF2": [3.6, 5.3, 6.5], "r²SCAN+rVV10": [2.8, 4.6, 5.9], "optB88-vdW": [3.5, 5.2, 6.4], "RPBE": [4.8, 6.3, 7.3], "range": [2.0, 1.7, 1.4], "range_without_RPBE": [0.8, 0.7, 0.6]}}}, "in_rev-vdW-DF2": {"apart": {"CH3CH2CH2*": "C to 1 Ir", "CH3CHCH2*": "C to 1 Ir (×2)", "H*": "H to 2 Ir"}, "along_the_path": {"before": {"eV_against_the_top_on_the_structures_mesh": -0.2, "parting_C4–H6_Å": 1.16, "bonded": "C to 1 Ir"}, "top": {"eV_against_the_top_on_the_structures_mesh": 0.0, "parting_C4–H6_Å": 1.47, "bonded": "C to 1 Ir (×2); H to 1 Ir"}, "after": {"eV_against_the_top_on_the_structures_mesh": -0.57, "parting_C4–H6_Å": 2.43, "bonded": "C to 1 Ir (×2); H to 2 Ir"}}, "at_the_top": {"bonds_to_the_slab_Å": {"C1–Ir(s)": [2.12], "C4–Ir(s)": [2.39], "H6–Ir(s)": [1.71]}, "own_bonds_Å": {"C1–C4": 1.5, "C4–C7": 1.53}, "bader_charge_e": 0.0, "bader_charges_e": {"C1": -0.12, "C4": -0.08, "C7": 0.03}, "work_function_eV": {"clean": 5.81, "with_it": 5.09}, "d_band_centre_of_the_bonded_atoms_when_clean_eV": -2.02, "largest_move_of_a_slab_atom_Å": 0.09, "wavenumbers_cm-1": "772i 63 104 133 238 256 321 348 538 617 697 866 936 962 1002 1035 1092 1162 1275 1350 1378 1427 1435 1765 2931 2933 2974 2996 3002 3024", "structure_Å": "C1 0.00 0.00 2.13; H2 0.46 0.91 2.56; H3 0.49 -0.90 2.54; C4 -1.48 0.00 2.33; H5 -1.90 1.01 2.42; H6 -2.08 -0.96 1.39; C7 -2.02 -0.91 3.44; H8 -1.69 -1.95 3.31; H9 -3.12 -0.89 3.47; H10 -1.63 -0.54 4.40; Ir(s) 0.46 0.11 0.06; Ir(s) -2.27 0.13 0.08"}}, "run_times": ["a search for a fragment's poses with the learned potential PET-MAD (90 atoms): 506 s on 16 vCPUs (AMD EPYC).", "a search for a step's saddles with the learned potential PET-MAD (90 atoms): 1,864 s on 16 vCPUs (AMD EPYC).", "rev-vdW-DF2 search for a saddle and its ends in our DFT code, with the learned potential PET-MAD choosing the steps (90 atoms): 1,286 s on 16 vCPUs (Intel Xeon).", "rev-vdW-DF2 relaxation of a slab in our DFT code (80 atoms): 58 s on 16 vCPUs (Intel Xeon).", "rev-vdW-DF2 single point on a slab in our DFT code, with a search for lower electronic states, 3 runs (80 to 90 atoms): 29 to 1,418 s each on 16 vCPUs (AMD EPYC, Intel Xeon).", "r²SCAN+rVV10 single point on a slab in our DFT code, with a search for lower electronic states, 2 runs (80 to 90 atoms): 193 to 673 s each on 16 vCPUs (AMD EPYC, Intel Xeon).", "optB88-vdW single point on a slab in our DFT code, with a search for lower electronic states, 2 runs (80 to 90 atoms): 49 to 288 s each on 16 vCPUs (AMD EPYC, Intel Xeon).", "RPBE single point on a slab in our DFT code, with a search for lower electronic states, 2 runs (80 to 90 atoms): 56 to 80 s each on 16 vCPUs (AMD EPYC, Intel Xeon).", "searches for saddles and their ends with a learned potential, and not DFT (90 atoms): 15 s on one shared H100.", "rev-vdW-DF2 force constants of an adsorbate by finite differences in our DFT code, 2 runs (90 atoms): 771 to 844 s each on 16 vCPUs (AMD EPYC)."]}